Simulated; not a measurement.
{"material": "amorphous Si₆₅La₃₅ oxynitride with 43% N", "nominal_atomic_percent": {"La": 13.99, "N": 25.81, "O": 34.22, "Si": 25.98}, "how_its_cells_were_made": "The learned potential PET-MAD-S 1.6 cooled 6 melts of about 100 atoms (starting temperature 3800 to 4400 K) at 84 to 96 K/ps, with its pressure corrected to DFT's, to 45% of their starting temperature, and then to 300 K in a few ps. VASP, in r²SCAN+rVV10 without spin, then relaxed each glass's atoms and volume at 0 K. Springs kept the hot anions from pairing. So fast a quench leaves more disorder than a real glass has, and the composition may really crystallise or unmix.", "cell": "Number 5 of 6. One cell's values scatter about the glass's.", "atoms_in_the_cell": {"La": 14, "N": 26, "O": 34, "Si": 26}, "structure": {"method": "A learned potential's quench, last relaxed in r²SCAN+rVV10 by our DFT code.", "cubic_cell_side_angstrom": 11.112, "positions_angstrom": {"La": [[10.81, 5.66, 0.43], [8.32, 5.7, 7.68], [5.33, 0.6, 2.19], [9.3, 1.34, 0.12], [9.03, 0.63, 3.73], [2.34, 9.22, 4.74], [7.99, 9.26, 0.97], [0.61, 0.37, 8.39], [2.68, 7.81, 8.28], [3.16, 3.38, 10.98], [8.62, 4.79, 3.93], [7.74, 10.09, 8.18], [0.94, 9.54, 0.66], [5.05, 7.09, 2.86]], "N": [[6.04, 2.51, 8.74], [0.0, 5.07, 2.92], [1.51, 3.03, 1.52], [0.5, 7.76, 7.25], [1.93, 2.45, 6.83], [2.93, 4.68, 3.57], [7.8, 1.16, 6.9], [1.18, 2.61, 4.08], [7.99, 4.56, 1.6], [6.24, 5.51, 0.08], [1.9, 5.43, 6.35], [3.28, 9.74, 10.36], [3.17, 9.68, 6.9], [3.99, 2.04, 3.63], [6.14, 3.59, 6.59], [2.05, 0.29, 2.43], [10.6, 1.27, 6.16], [0.91, 7.22, 4.61], [5.55, 7.94, 9.96], [5.73, 4.55, 3.8], [3.65, 3.61, 8.11], [10.1, 10.07, 8.1], [4.79, 1.08, 10.84], [4.94, 3.49, 1.52], [3.65, 5.89, 9.93], [4.74, 1.14, 6.7]], "O": [[9.2, 9.5, 3.07], [10.58, 1.27, 2.06], [2.05, 5.4, 0.84], [3.05, 1.01, 8.83], [5.92, 9.8, 6.36], [8.74, 2.74, 4.94], [3.54, 7.16, 4.63], [10.16, 5.7, 6.13], [5.15, 10.58, 8.64], [7.18, 7.19, 2.06], [1.43, 7.43, 10.44], [7.26, 8.48, 4.54], [4.39, 5.31, 5.98], [5.44, 9.47, 1.12], [0.26, 7.62, 1.94], [8.8, 6.92, 0.14], [9.89, 10.14, 0.1], [9.66, 9.0, 5.61], [7.01, 2.67, 0.06], [9.48, 7.04, 3.73], [7.38, 0.43, 10.0], [9.48, 3.43, 7.39], [6.76, 11.09, 4.17], [9.7, 4.71, 9.6], [5.86, 5.43, 8.58], [4.8, 9.38, 3.93], [0.99, 0.8, 11.09], [3.58, 7.67, 0.91], [10.56, 2.16, 9.33], [7.77, 0.48, 1.74], [7.13, 5.81, 5.64], [8.78, 7.86, 7.75], [0.89, 4.23, 8.54], [1.94, 0.54, 5.1]], "Si": [[1.35, 3.97, 2.99], [0.93, 1.83, 5.55], [8.9, 8.47, 4.27], [10.46, 3.62, 8.71], [6.25, 1.61, 10.16], [4.59, 10.53, 7.06], [3.07, 5.65, 5.03], [0.46, 6.49, 6.09], [4.4, 3.65, 3.18], [0.03, 6.74, 3.3], [9.14, 2.11, 6.41], [5.85, 4.81, 5.43], [6.17, 9.71, 4.72], [4.04, 0.01, 9.78], [6.32, 1.94, 7.07], [5.35, 3.95, 8.08], [10.16, 8.65, 7.22], [1.04, 1.38, 1.52], [4.55, 8.78, 11.06], [5.31, 6.27, 9.97], [3.45, 1.96, 7.5], [2.45, 1.39, 3.69], [2.08, 4.09, 7.41], [6.48, 3.98, 0.93], [2.68, 6.58, 11.11], [7.64, 6.1, 0.92]]}}, "density": {"method": "The volume that VASP's r²SCAN+rVV10 gave after the learned potential's quench.", "known_error": "It was 4% from the measured density (root mean square) in 45 oxide glasses and dense films.", "g_per_cm3": 4.34}, "thermal_conductivity": {"method": "Calculated by the harmonic theory of Allen and Feldman, in r²SCAN+rVV10 without spin, by our plane-wave PAW DFT code. That relaxed the cell's atoms again at its volume, to 0.003 eV/Å, and found its force constants by perturbation theory, at 500 eV and Γ. They were interpolated to 4×4×4 wavevectors, with the long-ranged forces of the Born charges. A mode's diffusivity sums its couplings to the others by the heat flux, and we gave that sum's delta function a Gaussian's standard deviation of 1.4 meV, which is four spacings of the lower half of the modes. The modes have Bose–Einstein statistics, and the structure is frozen at every temperature. Anharmonicity, the long free paths of sound waves, any electrons' heat and a film's interfaces are left out.", "known_error": "It usually reads low, and it failed its check on films. For about 55 bulk oxide glasses at room temperature, it gave a median 0.8 of the measured value, and 0.65 to 1.1 for eight in ten. About a quarter of those were measured as diffusivities, which we multiplied by our own heat capacities. For 19 oxide and nitride films the median was 0.8 too, but that range was 0.5 to 1.6, and it predicted the changes between one laboratory's films no better than assuming none. In–Zn and In–Ga–Zn oxides read 0.45 to 0.75, and no oxide of Hf or Zr could be checked. Other temperatures are nearly unchecked, and the cold values can be much lower still, as Si₃N₄'s was at 100 K.", "at_300_k_w_per_m_k": 0.71, "along_x_y_and_z_at_300_k_w_per_m_k": [0.737, 0.728, 0.664], "by_temperature_w_per_m_k": {"100 K": 0.347, "150 K": 0.482, "200 K": 0.581, "250 K": 0.654, "300 K": 0.71, "400 K": 0.784, "500 K": 0.829, "600 K": 0.858}}, "dielectric_response": {"method": "Perturbation theory in r²SCAN+rVV10 by our DFT code, on a shifted 2×2×2 mesh, with the ions' part from the harmonic modes at Γ. One soft mode can dominate that part in a cell.", "known_error": "These weren't themselves checked against measurements. In 356 oxide cells both constants were a median 2% above those of a method in VASP, whose static constant erred by about 25% against measured oxides. That one was 1.6 to 1.8 times too high for five of nine films with much La or Zr, and only 0.4 to 0.6 of the four highest measured constants, those of Nb₂O₅, SrTa₂O₆, LaLuO₃ and a bismuth borate.", "electronic_dielectric_constant": 3.83, "static_dielectric_constant": 19.0, "mean_born_charges_e": {"La": 4.06, "N": -2.48, "O": -2.19, "Si": 3.16}}, "run_times": ["r²SCAN+rVV10 relaxation, perturbation theory with a field and Allen–Feldman sums in our DFT code (100 atoms): 571 s on 16 vCPUs (AMD EPYC)."]}